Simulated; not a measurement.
{"formula": "YPd14In", "space_group": "P4/mmm", "property": "relaxed structure and formation energy", "method": {"name": "r²SCAN", "program": "dft", "known_error": "On alloys and other crystals with few anions or none in our tests, it missed measured formation enthalpies by 0.05 eV per atom and volumes by 1.5% on average. Its competing phases and elements may have used any of our builds. Put on one zero, their energies agreed within 0.13 meV per atom in nine of ten, but about one magnetic run in fifty ended in another state."}, "notes": ["A learned potential took the relaxation's first steps, and DFT finished it. No distortion of lower symmetry was looked for, except any that an order of spins or orbitals brings, so the crystal may be unstable against one.", "The hull is built from a list of measured and predicted phases of these elements, in the same method. Most of those were relaxed by a learned potential and then loosely by DFT, which in a few left the potential's cell as it was.", "In our tests the cohesive energies of 22 transition metals missed by 0.4 eV per atom on average, and a compound carries its elements' errors in proportion.", "The states at the Fermi level are averaged over about 0.1 eV.", "A label such as Pd1 counts that element's sites, in the structure's order.", "The formation energy is relative to hcp Y (ferromagnetic in r²SCAN, unlike the real metal; the moments lower that metal by about 40 meV per Y atom), fcc Pd (ferromagnetic in r²SCAN, unlike the real metal; the moments lower that metal by about 10 meV per Pd atom) and tetragonal In.", "Our list of phases has no other structure of this formula, so none was compared."], "structure": {"cell": {"a": 5.634, "c": 7.935}, "sites": [["Y", "1a", 0, 0, 0], ["Pd", "1b", 0, 0, 0.5], ["Pd", "1d", 0.5, 0.5, 0.5], ["Pd", "2e", 0, 0.5, 0.5], ["Pd", "2f", 0, 0.5, 0], ["Pd", "8r", 0.2515, 0.2515, 0.2557], ["In", "1c", 0.5, 0.5, 0]], "relaxed_in": "r²SCAN", "before_relaxation": {"source": "a calculated one from the Alexandria database", "space_group": "P4/mmm", "cell": {"a": 5.711, "c": 7.967}, "sites": [["Y", "1a", 0, 0, 0], ["Pd", "1b", 0, 0, 0.5], ["Pd", "1d", 0.5, 0.5, 0.5], ["Pd", "2e", 0, 0.5, 0.5], ["Pd", "2f", 0, 0.5, 0], ["Pd", "8r", 0.2518, 0.2518, 0.2558], ["In", "1c", 0.5, 0.5, 0]]}}, "values": {"formation_energy_eV_per_atom": -0.334, "energy_above_hull_meV_per_atom": 20, "cohesive_energy_eV_per_atom": 4.33, "band_gap_eV": 0.0, "states_at_fermi_level_per_eV_per_atom": 0.91, "unenhanced_sommerfeld_coefficient_mJ_per_K2_per_mol_of_atoms": 2.14, "density_g_per_cm3": 11.17, "volume_Å3_per_atom": 15.74, "magnetic_order": "none", "dimensions_of_bonding": 3, "is_polar": false, "nearest_neighbours_Å": {"Pd–Pd": 2.77, "Pd–In": 2.82, "Y–Pd": 2.82}, "neighbours": {"Y": "12 Pd (4 at 2.82 and 8 at 2.85 Å) [cuboctahedron]", "Pd1, Pd2 and Pd3": "12 Pd at 2.77 to 2.82 Å [cuboctahedron]", "Pd4": "2 Y at 2.82 Å, 2 In at 2.82 Å and 8 Pd at 2.84 Å [cuboctahedron]", "Pd5": "10 Pd at 2.77 to 2.84 Å, 1 In at 2.83 Å and 1 Y at 2.85 Å [cuboctahedron]", "In": "12 Pd (4 at 2.82 and 8 at 2.83 Å) [cuboctahedron]"}, "shortest_distances_of_other_pairs_Å": {"Y–In": 3.98}, "lowest_mixture_of_other_formulas": [{"formula": "YPd7", "space_group": "Fm-3m", "share_of_atoms": 0.5, "formation_energy_eV_per_atom": -0.448, "structure_is_by_analogy": true}, {"formula": "Pd8In", "space_group": "I4/mmm", "share_of_atoms": 0.422, "formation_energy_eV_per_atom": -0.231, "structure_is_from": "Alexandria"}, {"formula": "Pd4In", "space_group": "I4/m", "share_of_atoms": 0.078, "formation_energy_eV_per_atom": -0.414, "structure_is_from": "our own calculations"}], "energy_above_that_mixture_meV_per_atom": 20}, "notes_on_the_results": {"notes": ["The relaxed crystal is itself among the listed phases, one from Alexandria.", "No lower state came from starting with parallel or opposed spins."]}, "run_times": {"relaxation_and_ground_state": ["The learned potential PET-MAD, first guess at the structure, which DFT may not use (16 atoms): 14 s on 4 vCPUs (AMD EPYC).", "r²SCAN single point, 17 runs (16 atoms): from 6 s (150 k-points, light settings) to 51 s (150 k-points, spin-polarised, light settings) on 4 vCPUs, summing to 5.4 min.", "r²SCAN single point, 3 runs (16 atoms): from 11 s (864 k-points) to 25 s (150 k-points, spin-polarised, light settings) on 16 vCPUs, summing to 47 s.", "r²SCAN relaxation (16 atoms, 150 k-points, 4 steps): 9 s on 16 vCPUs (Intel Xeon).", "r²SCAN single point with band energies (16 atoms, 245 k-points, bands at 108 k-points): 15 s on 16 vCPUs (AMD EPYC).", "Together these used 41 vCPU-minutes."]}}